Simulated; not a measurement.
{"formula": "Tl3PmAc2S6", "space_group": "C2/m", "property": "effective masses", "method": {"name": "r²SCAN+rVV10 without spin–orbit coupling or phonons, as the bare bands' conductivity masses, averaged over each edge's carriers at 300 K", "program": "Our DFT code and BoltzTraP2 26.3.1", "known_error": "We have no test with 4f electrons in the core, and in our tests against HSE06 with spin–orbit coupling, r²SCAN's mean masses were 8% off for the electrons of 12 semiconductors and 13% off for the holes of nine, which were mostly too light."}, "notes": ["A carrier's mass is the harmonic mean over directions.", "The distance to the next band is the least at one k-point, among the states within 0.1 eV of the edge.", "Spin–orbit coupling on its heavy atoms can change the masses markedly.", "Real 4f levels, which are left out, can lie within the gap, and then take the place of a band edge.", "Coordinates of k are in the reciprocal axes of the conventional cell.", "The remaining notes are on the crystal's structure and ground state.", "Pm is calculated as trivalent, with its 4f electrons held in the core, so their moment and levels are left out. Its PAW file is pslibrary's, regenerated with an added f projector that was set by agreement with VASP.", "The gap in r²SCAN+rVV10 is usually too narrow, but the 4f levels that are left out, above all Pr's and Tb's, can really lie inside a wide gap, and make the real one narrower still.", "The ground state's values with spin–orbit coupling are our DFT code's without it, plus the changes that VASP finds in r²SCAN, since our DFT code can't add it with our PAW files that hold 4f electrons in the core."], "structure": {"cell": {"a": 7.472, "b": 12.926, "c": 7.764, "beta": 108.64}, "sites": [["Tl", "2a", 0, 0, 0], ["Tl", "4g", 0, 0.3339, 0], ["Pm", "2d", 0, 0.5, 0.5], ["Ac", "4h", 0, 0.1667, 0.5], ["S", "4i", 0.2521, 0, 0.7143], ["S", "8j", 0.2297, 0.3405, 0.7103]], "relaxed_in": "r²SCAN+rVV10", "starting_structure": "a calculated one from the Alexandria database"}, "values": {"electron_mass_mₑ": 1.1, "electron_masses_by_direction_mₑ": {"at 2° from a": 0.74, "along b": 1.2, "at 2° from the normal to the ab plane": 2.1}, "electron_density_of_states_mass_mₑ": 3.3, "effective_density_of_conduction_states_at_300_K_per_cm3": 1.5e+20, "conduction_bottom_at": "zone-boundary point k = (0.5, 0.5, −0.5)", "distance_to_the_next_conduction_band_eV": 0.06, "hole_mass_mₑ": 0.41, "hole_masses_by_direction_mₑ": {"normal to the ab plane": 0.27, "along a": 0.54, "along b": 0.55}, "hole_density_of_states_mass_mₑ": 0.41, "effective_density_of_valence_states_at_300_K_per_cm3": 6.7e+18, "valence_top_at": "zone-boundary point k = (0, 0, 0.5)", "distance_to_the_next_valence_band_eV": 0.98}, "ground_state": {"method": "r²SCAN+rVV10", "program": "our DFT code", "energy_above_hull_meV_per_atom": 35, "magnetic_order_without_4f_moments": "none"}, "run_times": {"this_property": ["Our DFT code, r²SCAN+rVV10 single point with band energies, 6 runs (12 atoms, 3×3×3 k-mesh): from 12 s (bands at 146 k-points) to 63 s (bands at 320 k-points) on 16 vCPUs, summing to 3.6 min.", "BoltzTraP2, band interpolation and Boltzmann transport (12 atoms, 5 bands, 711 irreducible k-points): 29 s on 4 vCPUs (Intel Xeon).", "Together these used 60 vCPU-minutes."]}}